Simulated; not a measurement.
{"formula": "NH4ScF4", "space_group": "Pnma", "property": "spin–orbit splittings at the band edges", "method": {"name": "r²SCAN with spin–orbit coupling", "program": "dft", "known_error": "In our tests on 11 semiconductors with no atom heavier than tellurium, r²SCAN's split-off energies were typically 5% under the measured ones (in Carrier and Wei, arXiv:cond-mat/0403409), while its gaps are usually too narrow, and its spin splittings have had only one test against measurement (Sakano et al., arXiv:1205.3005)."}, "notes": ["The bands, and so the gap, were made self-consistent with spin–orbit coupling, with no atom moved.", "The crystal has an inversion, which with time reversal keeps every level twofold, so no band's spins are split.", "The remaining notes are on the crystal's structure and ground state.", "The gap in r²SCAN+rVV10 is typically 20 to 30% too narrow, by our tests."], "values": {"r²SCAN_gap_without_the_coupling_eV": 6.99, "r²SCAN_gap_with_the_coupling_eV": 6.99, "valence_top_at": "Γ", "conduction_bottom_at": "Γ", "valence_spin_splitting_meV": 0, "valence_spin_splitting_coefficient_α_eV_Å": 0, "conduction_spin_splitting_meV": 0, "conduction_spin_splitting_coefficient_α_eV_Å": 0}, "structure": {"cell": {"a": 13.385, "b": 7.735, "c": 8.004}, "sites": [["N", "4c", 0.0054, 0.25, 0.1234], ["N", "4c", 0.0099, 0.25, 0.6256], ["H", "4c", 0.0511, 0.25, 0.021], ["H", "4c", 0.0537, 0.25, 0.521], ["H", "4c", 0.0496, 0.25, 0.2276], ["H", "4c", 0.0558, 0.25, 0.7279], ["H", "8d", 0.0333, 0.6396, 0.3734], ["H", "8d", 0.0377, 0.6395, 0.8772], ["Sc", "8d", 0.2489, 0.5002, 0.3743], ["F", "4c", 0.2841, 0.25, 0.3285], ["F", "4c", 0.2872, 0.25, 0.9201], ["F", "8d", 0.1037, 0.054, 0.3705], ["F", "8d", 0.1062, 0.0551, 0.8786], ["F", "8d", 0.2472, 0.5473, 0.1243]], "relaxed_in": "r²SCAN+rVV10", "starting_structure": "a measured one from the Crystallography Open Database"}, "ground_state": {"method": "r²SCAN+rVV10", "program": "dft", "energy_above_hull_meV_per_atom": 0, "magnetic_order": "none"}, "notes_on_the_results": {"notes": ["Without the coupling, neither edge is a threefold level that lies clear of the other bands, so no split-off energy is given."]}, "run_times": {"this_property": ["r²SCAN single point, 2 runs (80 atoms): 11 s (18 k-points) and 18 s (75 k-points) on 16 vCPUs (AMD EPYC).", "r²SCAN single point with band energies, 2 runs (80 atoms, 18 k-points): 13 s (bands at 4 k-points) and 20 s (bands at 22 k-points) on 16 vCPUs (AMD EPYC).", "r²SCAN+SOC single point with band energies (80 atoms, 18 k-points, with a search for the band edges over many further k-points): 44 s on 16 vCPUs (AMD EPYC).", "Together these used 28 vCPU-minutes."]}}